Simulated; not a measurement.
{"formula": "La6NiSn2", "space_group": "Fm-3m", "property": "optical response and colour of a metal", "method": {"name": "r²SCAN", "program": "dft", "known_error": "In our tests on 21 metals, its reflectance near 633 nm missed the measured one by 4 percentage points in the median, but by 19 to 28 in copper, TiN and AuAl₂, and in an earlier test by 38 in VN."}, "notes": ["The spectrum is that of independent particles, without local fields or spin–orbit coupling. The free electrons' damping isn't calculated, but taken as 0.1 eV. The transitions between bands are smeared by 0.1 eV, and their lifetimes, which would smooth peaks and dips, are left out.", "A reflectance is a flat surface's at normal incidence, and the colour is that of its mirror reflection in daylight. They and ε are means over polarisations. The film is free-standing and has that mean ε, and the sunlight is AM1.5G. The sphere is far smaller than the wavelength, and a value for a range is a mean over photon energy. The dip is the lowest clear local minimum from 390 to 750 nm, and its place is only rough.", "r²SCAN misplaces the f levels of La, so the transitions from or to them are unreliable.", "The lowest plasmon is taken as the first energy at which ε₁ rises through zero with an ε₂ under 2, or under 5 if that zero is sharp. The strongest peak of energy loss can lie far higher. Over 8 eV ε₁ often grazes zero, so the plasmon can be many eV wide, and another zero could have counted. Its energy hasn't been tested against measurement."], "caution": "The crystal's structure or ground state is in some doubt; see the notes after the results.", "structure": {"cell": {"a": 10.376}, "sites": [["La", "24e", 0.2564, 0, 0], ["Ni", "4a", 0, 0, 0], ["Sn", "8c", 0.25, 0.25, 0.25]], "relaxed_in": "r²SCAN", "starting_structure": "a calculated one from the Alexandria database"}, "values": {"unscreened_plasma_energy_of_free_electrons_eV": 2.99, "lowest_plasmon_eV": 9.55, "interband_onset_eV": null, "reflectance_percent": {"450 nm": 50, "550 nm": 46, "633 nm": 55, "650 nm": 55}, "permittivity_at_633_nm": {"ε1": -3.2, "ε2": 16}, "dip_in_reflectance": {"wavelength_nm": 520, "reflectance_percent": 44}, "interband_ε2": {"0.5 eV": 83, "0.75 eV": 51, "1 eV": 30, "1.25 eV": 27, "1.5 eV": 23, "2 eV": 16, "3 eV": 14, "5 eV": 7.1}, "plasmonic_quality_−ε1/ε2_at_633_nm": 0.2, "colour_CIELAB": {"L*": 75, "a*": 7, "b*": 0, "C*": 7}, "sunlight_absorbed_by_an_opaque_piece_percent": 42, "daylight_through_a_10_nm_film_percent": 31, "absorption_of_a_small_sphere_in_water_um2_per_um3": {"400 to 700 nm": 17, "700 to 1350 nm": 5.9}, "mean_interband_ε2_from_800_to_2500_nm": 40}, "ground_state": {"method": "r²SCAN", "program": "dft", "energy_above_hull_meV_per_atom": 60, "magnetic_order": "none"}, "notes_on_the_results": {"notes": ["The mean ε₁ first rises through zero at 2.25 eV, but with an ε₂ of 13 that is too damped to count as a plasmon. The lowest zero that is sharp, or has little loss, is the plasmon at 9.55 eV.", "The mean ε₂ of the transitions between bands is already over 1 at 0.3 eV, the lowest energy that is looked at, so no onset is given. A clear window, in which it stays under 1 just above the plasmon, is looked for only where the plasmon lies under 5 eV.", "The absorption of a small sphere of it in water has no strong, clear peak between 0.5 and 5 eV, but rises to 75 μm² per μm³ by 5 eV. The sphere's plasmon needs ε₁ near −3.5 and a small ε₂.", "The remaining notes are on the crystal's structure and ground state.", "Another structure of this formula, one from Alexandria in space group P-62m, lies 33 meV per atom below the crystal."]}, "run_times": {"this_property": ["r²SCAN single point with independent-particle optics (9 atoms, 6×6×6 k-mesh, 213 bands, k·p interpolation between the k-points): 97 s on 4 vCPUs (Intel Xeon)."]}}